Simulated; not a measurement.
{"series": "Ions by the loss of H from the imines X=NH, in the gas", "what_changes": "the group X", "about": "These values are gathered from the members' own records, and the series may have further members that aren't given here. A pair of members is compared in the methods that have both. The methods disagree on it if two put it in opposite orders, each by more than any stated margin, and it's otherwise too close to tell if one is within that margin. Signs are counted likewise. A percentage is null where the mean size is within the margin. Agreement between methods doesn't show that they're right.", "quantities": [{"quantity": "the threshold at 0 K of dissociative attachment, with the electron on what is lost, in eV", "methods_and_checks": ["A threshold is the least energy that an electron has to bring for the parts at rest, with no barrier or resonance calculated, and a negative one means that the step gives out energy. Single points in PySCF, in a triple-zeta basis with diffuse functions (quadruple zeta for CCSD(T)), on ωB97X-D3(BJ) structures, with a shared spin–orbit shift and, unless the value is vertical, zero-point energy. A member may never have been made. Each ion has the lowest form that any start reached. Other isomers weren't searched for, and may lie lower. Thresholds of attachment aren't checked against measurements."], "members": [{"member": "e⁻ + CH2=NH → H2CN + H⁻", "ωB97M-V": 2.93, "PBE0-D3(BJ)": 2.99, "r²SCAN-D4": 2.82, "B2GP-PLYP-D3(BJ)": 3.14, "CCSD(T)": 2.99}, {"member": "e⁻ + CH2=NH → HCNH + H⁻", "ωB97M-V": 3.29, "PBE0-D3(BJ)": 3.34, "r²SCAN-D4": 3.19, "B2GP-PLYP-D3(BJ)": 3.45, "CCSD(T)": 3.34}, {"member": "e⁻ + MeCH=NH → CH2CHNH + H⁻", "ωB97M-V": 3.13, "PBE0-D3(BJ)": 3.15, "r²SCAN-D4": 2.96, "B2GP-PLYP-D3(BJ)": 3.36, "CCSD(T)": 3.19}, {"member": "e⁻ + MeCH=NH → CH3CHN + H⁻", "ωB97M-V": 3.03, "PBE0-D3(BJ)": 3.08, "r²SCAN-D4": 2.92, "B2GP-PLYP-D3(BJ)": 3.23, "CCSD(T)": 3.07}, {"member": "e⁻ + MeCH=NH → CH3CNH + H⁻", "ωB97M-V": 3.28, "PBE0-D3(BJ)": 3.31, "r²SCAN-D4": 3.16, "B2GP-PLYP-D3(BJ)": 3.44, "CCSD(T)": 3.34}, {"member": "e⁻ + HNCO → NCO + H⁻", "ωB97M-V": 3.94, "PBE0-D3(BJ)": 4.07, "r²SCAN-D4": 3.93, "B2GP-PLYP-D3(BJ)": 4.22, "CCSD(T)": 4.0}, {"member": "e⁻ + N2H2 → N2H + H⁻", "ωB97M-V": 1.87, "PBE0-D3(BJ)": 1.92, "r²SCAN-D4": 1.75, "B2GP-PLYP-D3(BJ)": 2.02, "CCSD(T)": 1.95}, {"member": "e⁻ + HN3 → NNN + H⁻", "ωB97M-V": 3.01, "PBE0-D3(BJ)": 3.11, "r²SCAN-D4": 2.95, "B2GP-PLYP-D3(BJ)": 3.32, "CCSD(T)": 3.08}, {"member": "e⁻ + HNO → NO + H⁻", "ωB97M-V": 1.22, "PBE0-D3(BJ)": 1.29, "r²SCAN-D4": 1.2, "B2GP-PLYP-D3(BJ)": 1.33, "CCSD(T)": 1.28}, {"member": "e⁻ + SiH2=NH → SiH2N + H⁻", "ωB97M-V": 3.87, "PBE0-D3(BJ)": 3.92, "r²SCAN-D4": 3.78, "B2GP-PLYP-D3(BJ)": 4.14, "CCSD(T)": 3.9}, {"member": "e⁻ + SiH2=NH → SiHNH + H⁻", "ωB97M-V": 2.65, "PBE0-D3(BJ)": 2.65, "r²SCAN-D4": 2.55, "B2GP-PLYP-D3(BJ)": 2.85, "CCSD(T)": 2.7}, {"member": "e⁻ + HNSi → SiN + H⁻", "ωB97M-V": 4.71, "PBE0-D3(BJ)": 4.74, "r²SCAN-D4": 4.53, "B2GP-PLYP-D3(BJ)": 5.03, "CCSD(T)": 4.78}], "agreement": {"margin": 0.05, "all methods": {"on_each_member's_sign": {"agree": 12, "disagree": 0}, "on_each_pair's_order": {"agree": 62, "disagree": 0, "too_close_to_tell": 4}}, "PBE0-D3(BJ) against ωB97M-V": {"on_each_member's_sign": {"agree": 12, "disagree": 0}, "on_each_pair's_order": {"agree": 63, "disagree": 0, "too_close_to_tell": 3}, "mean_difference": 0.0533, "mean_absolute_difference_as_percent_of_the_mean_size": 1.7, "mean_absolute_difference_in_changes_between_members_as_percent_of_their_mean_size": 3.8}, "r²SCAN-D4 against ωB97M-V": {"on_each_member's_sign": {"agree": 12, "disagree": 0}, "on_each_pair's_order": {"agree": 62, "disagree": 0, "too_close_to_tell": 4}, "mean_difference": -0.0992, "mean_absolute_difference_as_percent_of_the_mean_size": 3.2, "mean_absolute_difference_in_changes_between_members_as_percent_of_their_mean_size": 5.6}, "B2GP-PLYP-D3(BJ) against ωB97M-V": {"on_each_member's_sign": {"agree": 12, "disagree": 0}, "on_each_pair's_order": {"agree": 63, "disagree": 0, "too_close_to_tell": 3}, "mean_difference": 0.217, "mean_absolute_difference_as_percent_of_the_mean_size": 7.0, "mean_absolute_difference_in_changes_between_members_as_percent_of_their_mean_size": 7.7}, "CCSD(T) against ωB97M-V": {"on_each_member's_sign": {"agree": 12, "disagree": 0}, "on_each_pair's_order": {"agree": 64, "disagree": 0, "too_close_to_tell": 2}, "mean_difference": 0.0575, "mean_absolute_difference_as_percent_of_the_mean_size": 1.9, "mean_absolute_difference_in_changes_between_members_as_percent_of_their_mean_size": 1.5}}}, {"quantity": "the threshold at 0 K of dissociative ionisation, in eV"}, {"quantity": "the threshold at 0 K of dissociative attachment, with the electron on what remains, in eV", "methods_and_checks": ["A threshold is the least energy that an electron has to bring for the parts at rest, with no barrier or resonance calculated, and a negative one means that the step gives out energy. Single points in PySCF, in a triple-zeta basis with diffuse functions (quadruple zeta for CCSD(T)), on ωB97X-D3(BJ) structures, with a shared spin–orbit shift and, unless the value is vertical, zero-point energy. A member may never have been made. Each ion has the lowest form that any start reached. Other isomers weren't searched for, and may lie lower. Thresholds of attachment aren't checked against measurements."], "members": [{"member": "e⁻ + CH2=NH → H2CN⁻ + H", "ωB97M-V": 3.2, "PBE0-D3(BJ)": 3.17, "r²SCAN-D4": 3.12, "B2GP-PLYP-D3(BJ)": 3.16, "CCSD(T)": 3.22}, {"member": "e⁻ + CH2=NH → HCNH⁻ + H", "ωB97M-V": 3.63, "PBE0-D3(BJ)": 3.68, "r²SCAN-D4": 3.67, "B2GP-PLYP-D3(BJ)": 3.68, "CCSD(T)": 3.67}, {"member": "e⁻ + MeCH=NH → CH2CHNH⁻ + H", "ωB97M-V": 2.73, "PBE0-D3(BJ)": 2.65, "r²SCAN-D4": 2.59, "B2GP-PLYP-D3(BJ)": 2.68, "CCSD(T)": 2.74}, {"member": "e⁻ + MeCH=NH → CH3CHN⁻ + H", "ωB97M-V": 3.22, "PBE0-D3(BJ)": 3.17, "r²SCAN-D4": 3.09, "B2GP-PLYP-D3(BJ)": 3.14, "CCSD(T)": 3.16}, {"member": "e⁻ + MeCH=NH → CH3CNH⁻ + H", "ωB97M-V": 3.56, "PBE0-D3(BJ)": 3.6, "r²SCAN-D4": 3.57, "B2GP-PLYP-D3(BJ)": 3.58, "CCSD(T)": 3.56}, {"member": "e⁻ + HNCO → NCO⁻ + H", "ωB97M-V": 1.22, "PBE0-D3(BJ)": 1.24, "r²SCAN-D4": 1.26, "B2GP-PLYP-D3(BJ)": 1.13, "CCSD(T)": 1.14}, {"member": "e⁻ + N2H2 → N2H⁻ (as loosely held pieces) + H", "note": "N2H⁻ has 1 stretched or broken N–H bond (4.11 Å). Without the long bond, its pieces are N2 (Hirshfeld charge -0.10) and H (Hirshfeld charge -0.90). So this value isn't comparable with an intact ion's.", "ωB97M-V": 1.53, "PBE0-D3(BJ)": 1.78, "r²SCAN-D4": 1.67, "B2GP-PLYP-D3(BJ)": 1.57, "CCSD(T)": 1.49}, {"member": "e⁻ + HN3 → NNN⁻ + H", "ωB97M-V": 1.26, "PBE0-D3(BJ)": 1.17, "r²SCAN-D4": 1.12, "B2GP-PLYP-D3(BJ)": 1.03, "CCSD(T)": 1.16}, {"member": "e⁻ + HNO → NO⁻ + H", "ωB97M-V": 1.88, "PBE0-D3(BJ)": 1.67, "r²SCAN-D4": 1.59, "B2GP-PLYP-D3(BJ)": 1.78, "CCSD(T)": 2.0}, {"member": "e⁻ + SiH2=NH → SiH2N⁻ + H", "ωB97M-V": 2.97, "PBE0-D3(BJ)": 2.89, "r²SCAN-D4": 2.82, "B2GP-PLYP-D3(BJ)": 2.82, "CCSD(T)": 2.79}, {"member": "e⁻ + SiH2=NH → SiHNH⁻ + H", "ωB97M-V": 1.7, "PBE0-D3(BJ)": 1.67, "r²SCAN-D4": 1.73, "B2GP-PLYP-D3(BJ)": 1.75, "CCSD(T)": 1.71}, {"member": "e⁻ + HNSi → SiN⁻ + H", "ωB97M-V": 2.68, "PBE0-D3(BJ)": 2.56, "r²SCAN-D4": 2.46, "B2GP-PLYP-D3(BJ)": 2.39, "CCSD(T)": 2.39}], "agreement": {"margin": 0.05, "all methods": {"on_each_member's_sign": {"agree": 12, "disagree": 0}, "on_each_pair's_order": {"agree": 59, "disagree": 3, "too_close_to_tell": 4}}, "PBE0-D3(BJ) against ωB97M-V": {"on_each_member's_sign": {"agree": 12, "disagree": 0}, "on_each_pair's_order": {"agree": 60, "disagree": 2, "too_close_to_tell": 4}, "mean_difference": -0.0275, "mean_absolute_difference_as_percent_of_the_mean_size": 3.5}, "r²SCAN-D4 against ωB97M-V": {"on_each_member's_sign": {"agree": 12, "disagree": 0}, "on_each_pair's_order": {"agree": 61, "disagree": 2, "too_close_to_tell": 3}, "mean_difference": -0.0742, "mean_absolute_difference_as_percent_of_the_mean_size": 4.8, "mean_absolute_difference_in_changes_between_members_as_percent_of_their_mean_size": 14.0}, "B2GP-PLYP-D3(BJ) against ωB97M-V": {"on_each_member's_sign": {"agree": 12, "disagree": 0}, "on_each_pair's_order": {"agree": 62, "disagree": 0, "too_close_to_tell": 4}, "mean_difference": -0.0725, "mean_absolute_difference_as_percent_of_the_mean_size": 4.0, "mean_absolute_difference_in_changes_between_members_as_percent_of_their_mean_size": 12.0}, "CCSD(T) against ωB97M-V": {"on_each_member's_sign": {"agree": 12, "disagree": 0}, "on_each_pair's_order": {"agree": 62, "disagree": 0, "too_close_to_tell": 4}, "mean_difference": -0.0458, "mean_absolute_difference_as_percent_of_the_mean_size": 3.2, "mean_absolute_difference_in_changes_between_members_as_percent_of_their_mean_size": 11.5}}}]}